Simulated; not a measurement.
{"material": "amorphous Al₅₉B₂₅Ti₁₆ oxide", "family": "silicate glasses and oxynitrides", "design": {"base": "Al", "second": "Ti", "second_percent": 16, "third": "B", "third_percent": 25, "fourth": null, "fourth_percent": 0, "nitrogen": 0}, "nominal_atomic_percent": {"Al": 22.87, "B": 9.69, "O": 61.24, "Ti": 6.2}, "method": "One cell of this glass, which learned potentials quenched from the melt and DFT then relaxed. One cell's values scatter about the glass's. Springs kept the hot anions from pairing. So fast a quench leaves more disorder than a real glass has, and the composition may really crystallise or unmix. VASP then calculated the cells in r²SCAN+rVV10 at one k-point, without spin. A cell counts as relaxed if no force is over 0.15 eV/Å. A learned potential proposes how the ions follow a strain or a field, and directions in which it slides are pinned. That can leave one cell's modulus a fifth too high. The moduli are Voigt's averages, an upper bound. Neighbours are counted within 1.32 times the cation's usual distance to its three nearest anions, and their means are over the cations. The mean bond length averages each kind of bond's median. The formation energy is from the elements' crystals and molecules, whose runs had their own cutoff and k-meshes, with no correction. The electrons' responses are plain r²SCAN's. The spectrum is of independent electrons on a finer mesh, with the empty bands raised by HSE06's shift. Tauc's line is fitted where α is 30,000 to 200,000 per cm, and no gap is given where it ends well below the cells' lowest transitions. The index is at 633 nm, from ε∞ in a finite field, with that spectrum's dispersion.", "check_against_measurements": {"summary": "Against measurements on dense films and bulk glasses of oxides and oxynitrides, this method's mean error, and its root-mean-square error in a change, were: density 1% low and 5% (45 cases); Young's modulus 18% low and 21% (29 cases); index 1% high and 3% (34 cases); dielectric constant κ 3% low and 37% (76 cases); Tauc gap 13% low and 23% (31 cases, and 1 with no value). Over amorphous materials of all sorts, they were 1% high and 2% for 50 bond lengths, and 1% high and 13% for 53 coordination numbers. No formation energy or thermal conductivity was compared.", "properties": {"density": {"bar": "met", "least_change_taken_as_resolved": "12%"}, "Young's modulus": {"bar": "missed, with an error in a change of 21% (23% among films), against a bar of 11% and 64% for predicting no change", "least_change_taken_as_resolved": "26%"}, "refractive index": {"bar": "missed, with an error in a change of 4.1% among films, against a bar of 3.5% and 19% for predicting no change", "least_change_taken_as_resolved": "7%"}, "dielectric constant κ": {"bar": "missed, with an error in a change of 37% (45% among films), against a bar of 15% and 90% for predicting no change", "least_change_taken_as_resolved": "57%"}, "Tauc gap": {"bar": "missed, with an error in a change of 23%, against a bar of 9% and 39% for predicting no change", "least_change_taken_as_resolved": "26%"}, "mean bond length": {"bar": "missed, with an error in a change of 2.7% among films, against a bar of 2% and 22% for predicting no change", "least_change_taken_as_resolved": "4%"}, "mean coordination number": {"bar": "missed, with an error in a change of 13% (15% among films), against a bar of 10% and 69% for predicting no change", "least_change_taken_as_resolved": "17%"}}}, "atoms_in_the_cell": {"Al": 23, "B": 9, "O": 62, "Ti": 7}, "density_g_per_cm3": 2.895, "youngs_modulus_gpa": 99.427, "mean_coordination": 4.385, "mean_bond_length_angstrom": 1.768, "formation_energy_ev_per_atom": -3.056, "bulk_modulus_gpa": 79.727, "shear_modulus_gpa": 38.473, "failures": [], "structure_from_the_learned_potential": {"cubic_cell_side_angstrom": 10.544, "positions_angstrom": {"Al": [[4.001, 4.656, 9.431], [10.491, 0.438, 9.769], [6.959, 5.274, 2.49], [6.583, 0.09, 0.228], [8.24, 7.821, 0.883], [0.326, 1.337, 2.974], [7.367, 8.92, 8.87], [3.651, 10.455, 6.886], [5.229, 6.107, 7.065], [2.723, 7.074, 0.937], [5.961, 4.802, 4.854], [7.839, 2.266, 2.467], [0.485, 7.319, 2.738], [5.786, 2.752, 0.819], [3.818, 4.237, 2.748], [4.028, 1.231, 9.213], [1.167, 9.97, 4.816], [0.091, 3.1, 1.036], [8.022, 6.411, 4.781], [0.618, 9.586, 7.525], [6.449, 9.846, 5.882], [2.694, 2.279, 0.714], [5.62, 2.83, 7.39]], "B": [[1.511, 5.082, 1.438], [10.042, 9.629, 1.802], [2.58, 9.896, 9.823], [9.284, 4.472, 9.528], [3.081, 4.96, 5.197], [10.076, 8.281, 5.307], [3.105, 8.916, 3.062], [10.507, 4.788, 3.563], [6.874, 2.085, 5.222]], "O": [[3.781, 7.214, 7.527], [2.963, 4.008, 4.253], [1.978, 10.213, 6.48], [5.312, 5.013, 3.18], [2.957, 8.618, 10.441], [10.541, 10.168, 2.936], [1.593, 4.049, 0.407], [6.61, 6.134, 5.936], [4.436, 8.676, 2.733], [3.951, 6.458, 10.221], [7.126, 7.104, 3.332], [8.062, 4.895, 9.006], [8.231, 7.677, 9.708], [7.646, 4.823, 4.092], [5.974, 6.901, 8.564], [3.284, 2.9, 9.583], [10.322, 4.481, 8.624], [7.557, 2.026, 4.125], [5.772, 9.135, 9.771], [4.819, 9.491, 6.145], [2.925, 0.589, 10.532], [6.808, 1.026, 6.101], [0.452, 2.11, 9.96], [10.248, 9.509, 5.916], [5.454, 1.414, 10.154], [9.713, 8.249, 1.843], [4.347, 5.332, 5.618], [4.339, 1.535, 7.467], [9.869, 10.304, 0.676], [9.198, 2.096, 6.588], [6.908, 9.624, 4.237], [10.36, 3.956, 4.625], [7.078, 2.306, 8.235], [2.008, 5.65, 5.735], [0.725, 1.264, 4.675], [7.125, 9.153, 1.367], [0.943, 7.791, 7.62], [7.349, 6.257, 1.029], [7.801, 0.04, 9.494], [9.883, 0.184, 8.155], [9.063, 7.48, 5.592], [1.445, 1.943, 1.847], [0.564, 8.127, 4.384], [2.668, 9.869, 3.875], [7.046, 3.656, 1.761], [4.131, 2.866, 1.652], [9.384, 4.083, 0.25], [3.6, 9.948, 8.649], [0.68, 4.353, 2.442], [9.982, 6.032, 3.467], [5.553, 4.377, 10.389], [9.549, 2.22, 2.219], [6.773, 1.249, 1.544], [6.059, 3.163, 5.652], [5.034, 4.461, 7.913], [2.881, 5.431, 1.869], [2.218, 8.021, 2.422], [1.282, 9.913, 9.276], [2.404, 5.108, 8.588], [0.984, 6.393, 1.105], [7.475, 9.504, 7.245], [1.379, 2.789, 7.202]], "Ti": [[0.135, 2.611, 5.834], [1.284, 3.51, 8.838], [2.069, 6.487, 7.353], [6.801, 5.752, 9.831], [8.094, 0.932, 7.687], [6.261, 8.675, 2.954], [4.385, 8.069, 9.214]]}}, "structure_relaxed_by_dft": {"cubic_cell_side_angstrom": 10.547, "positions_angstrom": {"Al": [[4.01, 4.653, 9.439], [10.481, 0.436, 9.775], [6.964, 5.267, 2.494], [6.575, 0.084, 0.236], [8.248, 7.813, 0.907], [0.329, 1.359, 2.979], [7.365, 8.914, 8.882], [3.657, 10.458, 6.875], [5.215, 6.104, 7.066], [2.719, 7.078, 0.932], [5.965, 4.798, 4.861], [7.84, 2.261, 2.465], [0.494, 7.328, 2.744], [5.791, 2.756, 0.814], [3.82, 4.24, 2.75], [4.032, 1.228, 9.209], [1.16, 9.978, 4.811], [0.085, 3.104, 1.02], [8.011, 6.421, 4.799], [0.613, 9.592, 7.525], [6.46, 9.844, 5.884], [2.701, 2.28, 0.714], [5.626, 2.835, 7.396]], "B": [[1.504, 5.084, 1.429], [10.051, 9.64, 1.814], [2.577, 9.907, 9.826], [9.286, 4.488, 9.508], [3.079, 4.958, 5.204], [10.079, 8.279, 5.317], [3.112, 8.92, 3.072], [10.504, 4.786, 3.557], [6.882, 2.084, 5.224]], "O": [[3.764, 7.204, 7.539], [2.956, 4.011, 4.249], [1.979, 10.212, 6.481], [5.317, 5.011, 3.188], [2.95, 8.616, 10.431], [0.008, 10.186, 2.949], [1.592, 4.05, 0.39], [6.599, 6.14, 5.941], [4.448, 8.681, 2.752], [3.944, 6.457, 10.226], [7.128, 7.11, 3.336], [8.066, 4.924, 8.979], [8.21, 7.665, 9.73], [7.653, 4.832, 4.1], [5.961, 6.907, 8.564], [3.289, 2.898, 9.582], [10.334, 4.495, 8.608], [7.556, 2.025, 4.119], [5.77, 9.127, 9.785], [4.829, 9.483, 6.145], [2.931, 0.593, 10.537], [6.812, 1.019, 6.104], [0.439, 2.117, 9.947], [10.241, 9.521, 5.915], [5.461, 1.416, 10.151], [9.719, 8.256, 1.857], [4.348, 5.326, 5.622], [4.348, 1.537, 7.462], [9.874, 10.31, 0.683], [9.202, 2.074, 6.572], [6.956, 9.616, 4.249], [10.362, 3.946, 4.617], [7.102, 2.32, 8.225], [2.008, 5.645, 5.756], [0.733, 1.274, 4.681], [7.133, 9.149, 1.372], [0.931, 7.801, 7.639], [7.368, 6.243, 1.039], [7.794, 0.031, 9.503], [9.874, 0.169, 8.162], [9.076, 7.462, 5.61], [1.438, 1.946, 1.832], [0.574, 8.136, 4.39], [2.67, 9.882, 3.877], [7.046, 3.652, 1.763], [4.137, 2.873, 1.651], [9.381, 4.091, 0.228], [3.613, 9.962, 8.647], [0.663, 4.349, 2.423], [10.003, 6.041, 3.472], [5.567, 4.386, 10.389], [9.551, 2.226, 2.212], [6.773, 1.24, 1.551], [6.077, 3.17, 5.663], [5.029, 4.462, 7.916], [2.882, 5.428, 1.867], [2.226, 8.027, 2.419], [1.283, 9.933, 9.273], [2.41, 5.097, 8.597], [0.986, 6.405, 1.095], [7.47, 9.5, 7.257], [1.39, 2.778, 7.197]], "Ti": [[0.139, 2.616, 5.84], [1.287, 3.513, 8.833], [2.045, 6.482, 7.376], [6.813, 5.773, 9.832], [8.095, 0.927, 7.693], [6.275, 8.685, 2.965], [4.376, 8.069, 9.208]]}}, "run_times": ["melt and quench on the learned potential PET-MAD-S 1.6 (with VASP's single points, to correct its pressure), 6 runs (98 to 101 atoms): 4,385 to 7,080 s each on 4 vCPUs (AMD EPYC).", "r²SCAN+rVV10 relaxation in VASP, 6 runs (98 to 101 atoms): 279 to 1,692 s each on 16 vCPUs (AMD EPYC, Intel Xeon).", "r²SCAN response to a field in VASP, 4 runs (98 atoms): 809 to 1,149 s each on 16 vCPUs (AMD EPYC, Intel Xeon).", "r²SCAN+rVV10 force constants in VASP, 4 runs (98 atoms): 535 to 998 s each on 16 vCPUs (AMD EPYC, Intel Xeon).", "r²SCAN+rVV10 elastic constants in VASP, 6 runs (98 to 101 atoms): 715 to 1,029 s each on 16 vCPUs (AMD EPYC, Intel Xeon).", "HSE06 levels in VASP, 4 runs (98 atoms): 109 to 138 s each on 16 vCPUs (AMD EPYC).", "r²SCAN optical spectrum in VASP, 4 runs (98 atoms): 400 to 608 s each on 16 vCPUs (AMD EPYC, Intel Xeon)."]}